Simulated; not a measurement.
{"material": "amorphous Si₈₁Al₁₂Y₇ oxynitride with 66% N", "nominal_atomic_percent": {"Al": 4.93, "N": 38.87, "O": 20.02, "Si": 33.3, "Y": 2.88}, "how_its_cells_were_made": "The learned potential PET-MAD-S 1.6 cooled 6 melts of about 101 atoms (starting temperature 3700 to 4100 K) at 82 to 90 K/ps, with its pressure corrected to DFT's, to 45% of their starting temperature, and then to 300 K in a few ps. VASP, in r²SCAN+rVV10 without spin, then relaxed each glass's atoms and volume at 0 K. Springs kept the hot anions from pairing. So fast a quench leaves more disorder than a real glass has, and the composition may really crystallise or unmix.", "cell": "Number 3 of 6. One cell's values scatter about the glass's.", "atoms_in_the_cell": {"Al": 5, "N": 40, "O": 20, "Si": 34, "Y": 3}, "structure": {"method": "A learned potential's quench, last relaxed in r²SCAN+rVV10 by our DFT code.", "cubic_cell_side_angstrom": 10.578, "positions_angstrom": {"Al": [[1.89, 6.29, 10.57], [7.59, 3.68, 7.19], [8.93, 9.42, 0.81], [7.07, 7.07, 10.51], [2.26, 7.88, 7.29]], "N": [[4.43, 4.31, 2.25], [2.69, 9.18, 2.62], [3.24, 8.41, 5.68], [3.66, 0.26, 8.59], [6.71, 0.89, 9.97], [6.69, 2.91, 1.09], [10.16, 4.6, 8.19], [7.29, 2.76, 3.73], [1.03, 7.65, 4.28], [8.23, 0.45, 4.98], [10.51, 3.2, 2.53], [4.65, 4.53, 10.39], [6.49, 2.57, 6.32], [4.2, 1.73, 0.51], [1.3, 3.58, 6.77], [0.5, 7.33, 9.81], [0.55, 5.66, 1.21], [2.34, 5.27, 9.04], [10.16, 9.57, 2.73], [1.48, 6.31, 6.61], [7.45, 8.88, 10.41], [5.83, 7.22, 6.42], [4.5, 9.52, 0.27], [0.99, 1.11, 1.99], [8.57, 6.05, 10.15], [8.97, 3.16, 6.09], [8.6, 0.98, 2.14], [7.68, 3.6, 8.99], [3.96, 2.34, 6.3], [1.51, 1.24, 9.47], [1.78, 0.99, 6.58], [9.9, 10.16, 9.95], [2.47, 2.87, 4.15], [9.41, 2.21, 0.0], [4.87, 4.73, 7.54], [1.34, 9.29, 8.16], [5.62, 9.69, 4.96], [7.59, 5.66, 7.35], [5.94, 0.46, 2.29], [3.46, 6.92, 0.93]], "O": [[10.0, 1.73, 8.01], [7.88, 10.35, 7.68], [1.47, 9.38, 0.51], [5.9, 6.73, 9.23], [0.18, 1.61, 4.6], [3.61, 8.01, 8.47], [2.81, 5.56, 4.18], [6.16, 6.25, 1.32], [8.38, 8.29, 6.05], [3.51, 2.86, 8.81], [9.3, 7.74, 1.31], [5.75, 9.49, 8.38], [0.22, 5.29, 4.1], [10.21, 9.95, 6.19], [1.63, 10.24, 4.43], [7.68, 9.19, 3.19], [8.86, 5.39, 2.47], [5.17, 8.41, 2.61], [7.69, 6.32, 4.59], [4.96, 4.31, 4.76]], "Si": [[7.09, 1.8, 2.4], [10.01, 1.88, 1.57], [1.22, 5.06, 7.73], [3.59, 4.2, 3.78], [6.04, 9.61, 3.3], [0.63, 9.01, 9.69], [1.97, 0.25, 8.08], [7.65, 2.42, 10.21], [1.19, 9.96, 2.04], [7.88, 2.2, 5.2], [10.4, 4.85, 2.51], [2.26, 8.76, 4.25], [7.15, 9.96, 9.18], [4.62, 5.72, 1.05], [4.94, 3.25, 0.9], [1.42, 6.15, 4.88], [0.69, 0.35, 5.5], [7.5, 6.9, 6.06], [5.05, 3.55, 6.23], [10.35, 1.2, 9.53], [1.09, 2.23, 3.34], [9.98, 6.62, 0.32], [4.28, 9.3, 9.15], [4.88, 8.36, 5.63], [5.88, 6.1, 7.78], [5.38, 0.43, 0.64], [8.84, 10.41, 3.39], [3.17, 1.58, 9.7], [8.66, 5.03, 8.88], [3.85, 8.49, 1.56], [3.81, 4.43, 8.92], [2.36, 2.51, 5.97], [8.6, 9.91, 6.29], [10.25, 3.15, 7.19]], "Y": [[6.89, 4.88, 3.1], [5.29, 0.66, 6.79], [9.51, 7.41, 3.51]]}}, "density": {"method": "The volume that VASP's r²SCAN+rVV10 gave after the learned potential's quench.", "known_error": "It was 4% from the measured density (root mean square) in 45 oxide glasses and dense films.", "g_per_cm3": 3.14}, "thermal_conductivity": {"method": "Calculated by the harmonic theory of Allen and Feldman, in r²SCAN+rVV10 without spin, by our plane-wave PAW DFT code. That relaxed the cell's atoms again at its volume, to 0.003 eV/Å, and found its force constants by perturbation theory, at 500 eV and Γ. They were interpolated to 4×4×4 wavevectors, with the long-ranged forces of the Born charges. A mode's diffusivity sums its couplings to the others by the heat flux, and we gave that sum's delta function a Gaussian's standard deviation of 1.7 meV, which is four spacings of the lower half of the modes. The modes have Bose–Einstein statistics, and the structure is frozen at every temperature. Anharmonicity, the long free paths of sound waves, any electrons' heat and a film's interfaces are left out.", "known_error": "It usually reads low, and it failed its check on films. For about 55 bulk oxide glasses at room temperature, it gave a median 0.8 of the measured value, and 0.65 to 1.1 for eight in ten. About a quarter of those were measured as diffusivities, which we multiplied by our own heat capacities. For 19 oxide and nitride films the median was 0.8 too, but that range was 0.5 to 1.6, and it predicted the changes between one laboratory's films no better than assuming none. In–Zn and In–Ga–Zn oxides read 0.45 to 0.75, and no oxide of Hf or Zr could be checked. Other temperatures are nearly unchecked, and the cold values can be much lower still, as Si₃N₄'s was at 100 K.", "cautions": ["Some of these results are doubtful; see the notes after them."], "at_300_k_w_per_m_k": 1.22, "along_x_y_and_z_at_300_k_w_per_m_k": [1.17, 1.23, 1.26], "by_temperature_w_per_m_k": {"100 K": 0.468, "150 K": 0.746, "200 K": 0.955, "250 K": 1.11, "300 K": 1.22, "400 K": 1.38, "500 K": 1.47, "600 K": 1.53}, "notes_on_the_results": {"cautions": ["In this cell, halving or doubling the Gaussian changes the value at 100 K by 12%."]}}, "dielectric_response": {"method": "Perturbation theory in r²SCAN+rVV10 by our DFT code, on a shifted 2×2×2 mesh, with the ions' part from the harmonic modes at Γ. One soft mode can dominate that part in a cell.", "known_error": "These weren't themselves checked against measurements. In 356 oxide cells both constants were a median 2% above those of a method in VASP, whose static constant erred by about 25% against measured oxides. That one was 1.6 to 1.8 times too high for five of nine films with much La or Zr, and only 0.4 to 0.6 of the four highest measured constants, those of Nb₂O₅, SrTa₂O₆, LaLuO₃ and a bismuth borate.", "electronic_dielectric_constant": 3.66, "static_dielectric_constant": 8.16, "mean_born_charges_e": {"Al": 2.8, "N": -2.36, "O": -2.03, "Si": 3.23, "Y": 3.71}}, "run_times": ["r²SCAN+rVV10 relaxation, perturbation theory with a field and Allen–Feldman sums in our DFT code (102 atoms): 379 s on 16 vCPUs (AMD EPYC)."]}